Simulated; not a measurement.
{"formula": "Ca3CoAl4O10", "space_group": "Pca2_1", "property": "band gap", "method": {"name": "HSE06, without phonons or spin–orbit coupling", "program": "dft", "known_error": "In our tests on 44 magnetic insulators of 3d metals, HSE06 missed the measured gap, mostly an edge of absorption, by 0.7 eV on average, and was usually too wide."}, "notes": ["Excitations within a partly filled d shell can absorb light far below this gap.", "The remaining notes are on the crystal's structure and ground state.", "r²SCAN+U can choose the wrong magnetic order, or give one to a crystal that really has none."], "caution": "The crystal's structure or ground state is in some doubt; see the notes after the results.", "values": {"band_gap_eV": 3.96, "gap_type": "direct", "valence_top_at": "Γ", "conduction_bottom_at": "Γ", "least_direct_gap_eV": 3.96, "sizes_of_the_largest_moments_within_atomic_spheres_μB": {"Co": 2.46}}, "structure": {"cell": {"a": 16.785, "b": 5.123, "c": 10.681}, "sites": [["Ca", "4a", 0.1066, 0.213, 0], ["Ca", "4a", 0.1099, 0.2125, 0.3515], ["Ca", "4a", 0.2087, 0.2312, 0.6609], ["Co", "4a", 0.0794, 0.6486, 0.523], ["Al", "4a", 0.0302, 0.1384, 0.6752], ["Al", "4a", 0.0754, 0.638, 0.8215], ["Al", "4a", 0.1642, 0.7668, 0.1716], ["Al", "4a", 0.2479, 0.707, 0.9205], ["O", "4a", 0.0055, 0.5138, 0.9257], ["O", "4a", 0.0555, 0.4711, 0.682], ["O", "4a", 0.0713, 0.9319, 0.172], ["O", "4a", 0.0718, 0.979, 0.8087], ["O", "4a", 0.0869, 0.0204, 0.5486], ["O", "4a", 0.1656, 0.43, 0.1716], ["O", "4a", 0.1698, 0.5123, 0.8608], ["O", "4a", 0.1818, 0.4885, 0.4805], ["O", "4a", 0.2115, 0.9142, 0.0404], ["O", "4a", 0.2139, 0.9106, 0.3009]], "relaxed_in": "r²SCAN+U (U = 2.3 eV on Co)", "starting_structure": "a calculated one from the Materials Project"}, "ground_state": {"method": "r²SCAN+U", "program": "dft", "energy_above_hull_meV_per_atom": 10, "band_gap_eV": 3.13, "magnetic_order": "ferromagnetic", "kind_of_order_is_decided_in_this_method": false}, "notes_on_the_results": {"notes": ["Both edges belong to the minority spin.", "The remaining notes are on the crystal's structure and ground state.", "The magnetic order is undecided, since the lowest states are too close to rank with confidence.", "The gap depends on the order: in r²SCAN+U and on the same k-points, another state, with opposed spins and no net moment, has a gap that is 0.17 eV wider."]}, "run_times": {"this_property": ["HSE06 single point with band energies (72 atoms, 6 k-points, bands at 6 k-points, spin-polarised): 2.3 min on 32 vCPUs (AMD EPYC)."]}}